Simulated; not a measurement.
{"formula": "Ca5VO6", "space_group": "C2/m", "property": "magnetic ordering temperature, exchange couplings and magnons", "method": {"name": "r²SCAN+U (U = 1 eV on V) fit to collinear orders' energies, with a classical Monte Carlo", "program": "The DFT code and UppASD 6.0.2", "known_error": "On oxides and fluorides with a U it was mostly too low, and came within a quarter of the measured ordering temperature for 7 of 9 in our first test but only 1 of 11 in a second, where it gave 0.1 to 2 times the measured one, and it was far too high for a ferromagnetic iodide."}, "notes": ["The couplings are from the energies of collinear orders, with the relaxed crystal held. 10 runs were made, in cells of up to 24 atoms. The k-meshes have 30 to 32 points.", "They are fitted to E = −Σ J e·e over pairs of unit vectors, so a positive J favours parallel spins. There are 5 couplings, out to 7.4 Å, which take in those of longer bonds. They have as many terms as there are energies, so nothing tests the fit.", "The Curie–Weiss temperature is much rougher than an ordering temperature, and can have the wrong sign where couplings compete.", "A coupling's neighbours are the number of such pairs that an atom of its first site has, on average.", "With the same couplings, quantum spins S would have mean-field and Curie–Weiss temperatures (S + 1)/S times as large as these classical ones.", "With a U the couplings and magnons may still be too strong. Classical spins order too low, which can hide that in the temperature.", "The remaining notes are on the crystal's structure and ground state.", "In our tests on oxides, the gap in r²SCAN with a U missed measured ones by 0.5 eV on average, and was about as often too wide as too narrow.", "r²SCAN+U can choose the wrong magnetic order, or give one to a crystal that really has none."], "caution": "Some of these results are doubtful; see the notes after them.", "structure": {"cell": {"a": 5.77, "b": 9.994, "c": 5.762, "beta": 109.48}, "sites": [["Ca", "2a", 0, 0, 0], ["Ca", "4g", 0, 0.3354, 0], ["Ca", "4h", 0, 0.167, 0.5], ["V", "2d", 0, 0.5, 0.5], ["O", "4i", 0.2591, 0, 0.7425], ["O", "8j", 0.2426, 0.339, 0.7448]], "relaxed_in": "r²SCAN+U (U = 1 eV on V)", "starting_structure": "a calculated one from the Alexandria database"}, "values": {"neel_temperature_K": 6.4, "mean_field_temperature_K": 13, "curie_weiss_temperature_K": -37, "model_keeps_the_order": true, "magnon_bandwidth_meV": 3.3, "fastest_magnon_speed_km_per_s": 1.8, "mean_spins_with_what_they_induce_μB": {"V": 3.0}, "chief_couplings": [{"pair": "V–V", "distance_Å": 5.77, "neighbours": 8, "spins": "75% opposed", "J_meV": -0.82}, {"pair": "V–V", "distance_Å": 6.66, "neighbours": 2, "spins": "opposed", "J_meV": -0.74}, {"pair": "V–V", "distance_Å": 7.44, "neighbours": 4, "spins": "parallel", "J_meV": -0.35}]}, "ground_state": {"method": "r²SCAN+U", "program": "dft", "energy_above_hull_meV_per_atom": 28, "magnetic_order": "antiferromagnetic"}, "notes_on_the_results": {"notes": ["All of one atom's couplings add up to: V +3.34 meV. In such a sum each counts as positive where it favours this order. In the model, parallel spins lie 6.4 meV per spin above this order, with the structure held.", "Cooled in UppASD, the model ends in a spiral or canted state, under 0.01 meV per spin below this order. That gain is only 0.1% of the cooled state's energy. In that state the V–V pairs at 5.77 Å that are parallel in this order have a mean cosine of +0.87, and the V–V pairs at 5.77 Å that are opposed in this order have a mean cosine of −0.97. That is so near to this order that it counts as the same.", "Couplings that oppose this order cancel 48% of those that favour it. The Monte Carlo's figure is sensitive to errors in that share.", "The magnons are from linear spin-wave theory without anisotropy. The long waves' speed in the slowest direction couldn't be settled.", "The remaining notes are on the crystal's structure and ground state.", "The lowest calculated mixture of competing phases rests on the fitted energy of V, with which that metal's compounds are usually off by 0.1 eV for each of its atoms, and seldom by over 0.3. Alloys and other metal-rich compounds of V are left out in r²SCAN+U, and one of them might lower the mixture."]}, "run_times": {"this_property": ["r²SCAN+U single point, 6 runs (24 atoms, spin-polarised): from 14 s to 25 s (both of those: 30 k-points) on 4 vCPUs (AMD EPYC), summing to 1.9 min.", "r²SCAN+U single point, 4 runs (24 atoms, 32 k-points, spin-polarised): 10 to 13 s each on 16 vCPUs (AMD EPYC), summing to 46 s.", "UppASD, classical Heisenberg Monte Carlo temperature scan with the model's ground state and spin waves (2 spins and 14 couplings per cell, supercells of some thousands of spins): 80 s on 16 vCPUs (Intel Xeon).", "Together these used 41 vCPU-minutes."]}}